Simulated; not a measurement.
{"formula": "K2CuSb", "space_group": "Cmcm", "property": "lattice thermal conductivity", "of": {"temperature_K": 300}, "method": {"name": "harmonic phonons by finite displacements in r²SCAN+rVV10", "program": "Our DFT code for the forces and phonopy 4.13 for the interpolation, with our own scripts for the force constants and sums", "known_error": "In our tests of r²SCAN, 11 of 136 crystals with a measured structure had an imaginary mode, and in 7 crystals whose lowest mode was at 20i to 73i cm⁻¹, VASP's lay within 9 cm⁻¹ of it."}, "notes": ["Wavevectors q are in the reciprocal axes of the conventional cell.", "The values leave out spin–orbit coupling.", "The remaining notes are on the crystal's structure and ground state.", "The gap in r²SCAN+rVV10 is typically 20 to 30% too narrow, by our tests."], "caution": "Some of these results are doubtful; see the notes after them.", "structure": {"cell": {"a": 10.451, "b": 7.86, "c": 6.164}, "sites": [["K", "8g", 0.168, 0.3445, 0.25], ["Cu", "4a", 0, 0, 0], ["Sb", "4c", 0, 0.7506, 0.25]], "relaxed_in": "r²SCAN+rVV10", "starting_structure": "a calculated one from the Materials Project"}, "values": {"conductivity_W_per_m_K": null}, "ground_state": {"method": "r²SCAN+rVV10", "program": "our DFT code", "energy_above_hull_meV_per_atom": 30, "magnetic_order": "none"}, "notes_on_the_results": {"notes": ["No conductivity was calculated, since the Boltzmann equation needs every phonon to be real.", "There are imaginary modes at 3 of the 6 wavevectors that were calculated. The lowest calculated mode is 19i cm⁻¹ at q = (1/2, 1/2, 0). It has 79% of its kinetic energy on Cu and 18% on Sb. Cu moves furthest. So the crystal would probably distort at 0 K, unless zero-point motion prevents it. Heat can make such a structure stable, which harmonic phonons can't show."]}, "run_times": {"this_property": ["Our DFT code, r²SCAN+rVV10 single point (8 atoms, 128 k-points): 16 s on 4 vCPUs (AMD EPYC).", "Our DFT code, r²SCAN+rVV10 single point, 38 runs: from 9 s (8 atoms, 128 k-points) to 28 s (16 atoms, 64 k-points) on 16 vCPUs (AMD EPYC), summing to 11 min.", "Our DFT code, r²SCAN DFPT permittivity and Born charges with their ground state (8 atoms, 105 k-points, further k-points of its own for the field's response): 24 s on 16 vCPUs (AMD EPYC).", "phonopy, phonon spectrum and thermal properties from given force constants (8 atoms): 2 s on 4 vCPUs (Intel Xeon).", "phonopy, phonon density of states from given force constants (8 atoms): 1 s on 4 vCPUs (Intel Xeon).", "Together these used 3.0 vCPU-hours."]}}